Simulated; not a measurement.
{"material": "amorphous Si₅₄La₂₈P₁₈ oxide", "family": "silicate glasses and oxynitrides", "design": {"base": "Si", "second": "La", "second_percent": 28, "third": "P", "third_percent": 18, "fourth": null, "fourth_percent": 0, "nitrogen": 0}, "nominal_atomic_percent": {"La": 9.49, "O": 66.1, "P": 6.1, "Si": 18.31}, "method": "The learned potential PET-MAD-S 1.6 cooled 6 melts of about 102 atoms (starting temperature 3800 to 4400 K) at 83 to 96 K/ps, with its pressure corrected to DFT's, to 45% of their starting temperature, and then to 300 K in a few ps. r²SCAN+rVV10 then relaxed each glass's atoms and volume at 0 K. Springs kept the hot anions from pairing. So fast a quench leaves more disorder than a real glass has, and the composition may really crystallise or unmix. VASP then calculated the cells in r²SCAN+rVV10 at one k-point, without spin. A cell counts as relaxed if no force is over 0.15 eV/Å. A learned potential proposes how the ions follow a strain or a field, and directions in which it slides are pinned. That can leave one cell's modulus a fifth too high. The moduli are Voigt's averages, an upper bound. Neighbours are counted within 1.32 times the cation's usual distance to its three nearest anions, and their means are over the cations. The mean bond length averages each kind of bond's median. The formation energy is from the elements' crystals and molecules, whose runs had their own cutoff and k-meshes, with no correction. ε∞ and the Born charges are plain r²SCAN's. The spectrum is VASP's r²SCAN+U, with a U of 3 eV on La's 4f shell, in Dudarev's form. It is of independent electrons on a 2×2×2 mesh, with the empty bands raised by HSE06's shift from r²SCAN+U's levels. Tauc's line is fitted where α is 30,000 to 200,000 per cm, and no gap is given where it ends well below the cells' lowest transitions. The index is at 633 nm, from ε∞ in a finite field, with that spectrum's dispersion.", "check_against_measurements": {"summary": "Against measurements on dense films and bulk glasses of oxides and oxynitrides, this method's mean error, and its root-mean-square error in a change, were: density 1% low and 5% (45 cases); Young's modulus 18% low and 21% (29 cases); index 1% high and 3% (34 cases); dielectric constant κ 3% low and 37% (76 cases); Tauc gap 13% low and 23% (31 cases, and 1 with no value). Over amorphous materials of all sorts, they were 1% high and 2% for 50 bond lengths, and 1% high and 13% for 53 coordination numbers. No formation energy or thermal conductivity was compared. Those cases had no U on La, so the Tauc gap and the index with it haven't been compared with measurements.", "properties": {"density": {"bar": "met", "least_change_taken_as_resolved": "12%"}, "Young's modulus": {"bar": "missed, with an error in a change of 21% (23% among films), against a bar of 11% and 64% for predicting no change", "least_change_taken_as_resolved": "26%"}, "refractive index": {"bar": "missed, with an error in a change of 4.1% among films, against a bar of 3.5% and 19% for predicting no change", "least_change_taken_as_resolved": "7%"}, "dielectric constant κ": {"bar": "missed, with an error in a change of 37% (45% among films), against a bar of 15% and 90% for predicting no change", "least_change_taken_as_resolved": "57%"}, "Tauc gap": {"bar": "missed, with an error in a change of 23%, against a bar of 9% and 39% for predicting no change", "least_change_taken_as_resolved": "26%"}, "mean bond length": {"bar": "missed, with an error in a change of 2.7% among films, against a bar of 2% and 22% for predicting no change", "least_change_taken_as_resolved": "4%"}, "mean coordination number": {"bar": "missed, with an error in a change of 13% (15% among films), against a bar of 10% and 69% for predicting no change", "least_change_taken_as_resolved": "17%"}}}, "density_g_per_cm3": {"mean": 3.561, "standard_error": 0.026, "cells": 6}, "youngs_modulus_gpa": {"mean": 56.724, "standard_error": 1.837, "cells": 5}, "refractive_index": {"mean": 1.643, "standard_error": 0.004, "cells": 4}, "static_dielectric_constant": {"mean": 8.781, "standard_error": 0.296, "cells": 4}, "tauc_gap_ev": {"mean": 6.607, "standard_error": 0.045, "cells": 4}, "mean_coordination": {"mean": 4.837, "standard_error": 0.048, "cells": 6}, "mean_bond_length_angstrom": {"mean": 1.975, "standard_error": 0.009, "cells": 6}, "formation_energy_ev_per_atom": {"mean": -3.116, "standard_error": 0.007, "cells": 6}, "reuss_lower_bound_on_youngs_modulus_gpa": 44.304, "neighbours": {"La": {"O": {"number": 6.949, "median_distance_angstrom": 2.515}}, "O": {"La": {"number": 1.012, "median_distance_angstrom": 2.515}, "P": {"number": 0.365, "median_distance_angstrom": 1.539}, "Si": {"number": 1.106, "median_distance_angstrom": 1.624}}, "P": {"O": {"number": 4.0, "median_distance_angstrom": 1.539}}, "Si": {"O": {"number": 4.0, "median_distance_angstrom": 1.624}}}, "spectrum": {"note": "Near and below the gap it includes the defect states that so fast a quench leaves.", "photon_energy_ev": [5.6, 6.1, 6.6, 7.1, 7.6, 8.1, 8.6, 9.1, 9.6], "epsilon_2": [0.0, 0.003, 0.029, 0.138, 0.429, 0.993, 1.658, 2.008, 2.222]}, "notes_on_the_results": {"remarks": ["Cell 1 gave no elastic constants. They came out unstable, which this method's noise can cause.", "HSE06's highest filled and lowest empty levels at Γ, which may be a defect's, lie 6.09, 5.32, 5.94, 6.36 eV apart in the cells. It puts the six levels on each side of the gap 1.18 eV further apart, on average, than r²SCAN+U does.", "Tauc's line is fitted to the cells' mean r²SCAN+U spectrum of independent electrons, raised by that much, where α is 30,000 to 200,000 cm⁻¹. α first reaches 10,000 cm⁻¹ at 6.80 eV and 100,000 cm⁻¹ at 7.70 eV.", "The cells' own indices are 1.640, 1.633, 1.646, 1.653, and those cells' mean density is 3.533 g/cm³."]}, "run_times": ["melt and quench on the learned potential PET-MAD-S 1.6 (with VASP's single points, to correct its pressure), 6 runs (100 to 103 atoms): 8,355 to 10,329 s each on 4 vCPUs (AMD EPYC).", "r²SCAN+rVV10 relaxation in VASP, 6 runs (100 to 103 atoms): 371 to 2,087 s each on 16 vCPUs (AMD EPYC, Intel Xeon).", "r²SCAN response to a field in VASP, 4 runs (100 to 103 atoms): 1,407 to 3,422 s each on 16 vCPUs (AMD EPYC, Intel Xeon).", "r²SCAN response to a field in VASP (again, by damped steps, as the Born charges had missed their sum rule), 2 runs (100 to 103 atoms): 2,242 to 2,779 s each on 16 vCPUs (AMD EPYC).", "r²SCAN+rVV10 force constants in VASP, 4 runs (100 to 103 atoms): 623 to 919 s each on 16 vCPUs (AMD EPYC).", "r²SCAN+rVV10 elastic constants in VASP, with no result: 1,424 s on 16 vCPUs (AMD EPYC).", "HSE06 levels in VASP, 4 runs (100 to 103 atoms): 280 to 400 s each on 16 vCPUs (AMD EPYC, Intel Xeon).", "r²SCAN+rVV10 elastic constants in VASP, 5 runs (101 to 103 atoms): 1,100 to 1,972 s each on 16 vCPUs (AMD EPYC, Intel Xeon).", "r²SCAN+U levels in VASP, 4 runs (100 to 103 atoms): 143 to 231 s each on 4 vCPUs (AMD EPYC).", "r²SCAN+U optical spectrum in VASP, 4 runs (100 to 103 atoms): 830 to 1,028 s each on 16 vCPUs (AMD EPYC, Intel Xeon)."]}